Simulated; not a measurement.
{"series": "Capture at the levels of Ga_Si–Na_i in α-quartz SiO₂", "what_changes": "the charge", "about": "These values are gathered from the members' own records, and the series may have further members that aren't given here. A pair of members is compared in the methods that have both. The methods disagree on it if two put it in opposite orders, each by more than any stated margin, and it's otherwise too close to tell if one is within that margin. Signs are counted likewise. A percentage is null where the mean size is within the margin. Agreement between methods doesn't show that they're right.", "quantities": [{"quantity": "the level above the valence band, in eV", "methods_and_checks": ["DFT, in supercells of 120 to 224 sites, with the screened hybrid HSE06, r²SCAN with 1/ε∞ of exact exchange (DD-r²SCAN), the middle-range hybrid HISS and plain r²SCAN. Each has its own band edges and its own curves, along the line between the two charges' minima. A small v is a vacancy. HSE06's levels passed their lab check, missing 55 measured ones, mostly in Si, Ge and GaN, by 0.13 eV on average (10% of the gap), while HISS's and r²SCAN's failed it. HSE06's differences within a host missed by 0.14 eV, nearly their own mean size, its only three in oxides were about 0.4 eV too shallow, and no gate oxide or silicon nitride was checked."], "members": [{"member": "(+1/0)", "note": "Its own record has further notes. It's outside the gap in r²SCAN.", "HSE06": 0.48, "DD-r²SCAN": 2.21, "HISS": 1.08, "r²SCAN": -0.06}, {"member": "(-1/-2)", "note": "-1 is never the stable charge. Its own record has further notes.", "HSE06": 4.31, "DD-r²SCAN": 6.22, "HISS": 5.01, "r²SCAN": 3.5}], "agreement": {"margin": 0.03, "all methods": {"on_each_member's_sign": {"agree": 1, "disagree": 1}, "on_each_pair's_order": {"agree": 1, "disagree": 0}}, "DD-r²SCAN against HSE06": {"on_each_member's_sign": {"agree": 2, "disagree": 0}, "on_each_pair's_order": {"agree": 1, "disagree": 0}, "mean_difference": 1.82, "mean_absolute_difference_as_percent_of_the_mean_size": 76.0, "mean_absolute_difference_in_changes_between_members_as_percent_of_their_mean_size": 4.7}, "HISS against HSE06": {"on_each_member's_sign": {"agree": 2, "disagree": 0}, "on_each_pair's_order": {"agree": 1, "disagree": 0}, "mean_difference": 0.65, "mean_absolute_difference_as_percent_of_the_mean_size": 27.1, "mean_absolute_difference_in_changes_between_members_as_percent_of_their_mean_size": 2.6}, "r²SCAN against HSE06": {"on_each_member's_sign": {"agree": 1, "disagree": 1}, "on_each_pair's_order": {"agree": 1, "disagree": 0}, "mean_difference": -0.675, "mean_absolute_difference_as_percent_of_the_mean_size": 28.2, "mean_absolute_difference_in_changes_between_members_as_percent_of_their_mean_size": 7.0}}}, {"quantity": "the mean of the two charges' relaxation energies, in eV", "methods_and_checks": ["DFT, in supercells of 120 to 224 sites, with the screened hybrid HSE06, r²SCAN with 1/ε∞ of exact exchange (DD-r²SCAN), the middle-range hybrid HISS and plain r²SCAN. Each has its own band edges and its own curves, along the line between the two charges' minima. A small v is a vacancy. These missed their lab check: 20 in HSE06, mostly in GaN, were too large by 0.17 eV on average (53% of their mean), as an offset and not a factor, though changes within a host were good to 28%."], "members": [{"member": "(+1/0)", "note": "Its own record has further notes. HSE06's and r²SCAN's rest on an extended curve.", "HSE06": 1.23, "DD-r²SCAN": 1.65, "HISS": 1.56, "r²SCAN": 0.5}, {"member": "(-1/-2)", "note": "-1 is never the stable charge. Its own record has further notes.", "HSE06": 2.4, "DD-r²SCAN": 2.74, "HISS": 2.65, "r²SCAN": 2.12}], "agreement": {"margin": 0.03, "all methods": {"on_each_member's_sign": {"agree": 2, "disagree": 0}, "on_each_pair's_order": {"agree": 1, "disagree": 0}}, "DD-r²SCAN against HSE06": {"on_each_member's_sign": {"agree": 2, "disagree": 0}, "on_each_pair's_order": {"agree": 1, "disagree": 0}, "mean_difference": 0.38, "mean_absolute_difference_as_percent_of_the_mean_size": 20.9, "mean_absolute_difference_in_changes_between_members_as_percent_of_their_mean_size": 6.8}, "HISS against HSE06": {"on_each_member's_sign": {"agree": 2, "disagree": 0}, "on_each_pair's_order": {"agree": 1, "disagree": 0}, "mean_difference": 0.29, "mean_absolute_difference_as_percent_of_the_mean_size": 16.0, "mean_absolute_difference_in_changes_between_members_as_percent_of_their_mean_size": 6.8}, "r²SCAN against HSE06": {"on_each_member's_sign": {"agree": 2, "disagree": 0}, "on_each_pair's_order": {"agree": 1, "disagree": 0}, "mean_difference": -0.505, "mean_absolute_difference_as_percent_of_the_mean_size": 27.8, "mean_absolute_difference_in_changes_between_members_as_percent_of_their_mean_size": 38.5}}}]}